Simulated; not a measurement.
{"formula": "AgCuS", "space_group": "Pnma", "property": "point defect", "of": {"defect": "Ag on Cu's site"}, "method": {"name": "r²SCAN supercell at one k-point, searched from several starting structures in PBEsol, corrected for its size, and set against HSE06's band edges", "program": "VASP 6.6.1, with our DFT code for the band edges and the permittivity, and pydefect 0.10.1 for the correction"}, "notes": ["Charges from +2 to −2 were calculated, in a supercell of 48 atoms whose images lie 10.3 Å apart. There, at one mean-value k-point, away from Γ, VASP relaxed 16 defect structures with PBEsol, and then, with r²SCAN, the best at each charge that the defect held. A relaxation stops, often at its first step in the second functional, once it is predicted to gain under 4 meV more in the first or 8 meV in the second, and that gain is counted. One that runs out of steps may have up to 50 meV left. The size correction (after Kumagai and Oba) uses a static permittivity of 12 to 22 by axis.", "Aligned by the mean electrostatic potential, HSE06's valence-band top lies 0.68 eV below r²SCAN's, and its conduction-band bottom 0.12 eV below r²SCAN's, whose gap is 0.66 eV with the supercell's settings. Unless it is said below, a deep level stays put while those edges move, so its depth changes by that edge's shift.", "Where Ag has a partly filled d or f shell, its levels are less sure, since r²SCAN misplaces such a shell.", "An electron that might trap itself beside it wasn't sought. Only the nearest neighbours are listed, so longer bonds may be left out.", "The remaining notes are on the crystal's structure and ground state.", "A measured crystal that otherwise matches it is reported with a distortion to a lower symmetry, which the calculated one lacks.", "r²SCAN puts Cu's and Ag's filled d levels too high, so such a compound's gap is typically 0.6 to 1.1 eV too narrow, and can close."], "values": {"host_band_gap_eV": 1.22, "stable_charges": [0], "transition_levels": [], "formation_energy_with_fermi_level_at_valence_band_top_eV": {"0": 0.24, "-2": 3.1}, "formation_energy_with_fermi_level_in_mid_gap_eV": 0.24, "growth_for_these_energies": {"favours_the_defect": "most", "chemical_potentials_from_elements_at_0_K_eV": {"Ag": 0.0, "Cu": -0.21}, "in_equilibrium_with": ["the phases into which the crystal would decompose, in its place", "elemental Ag", "solid Ag₂S from the Materials Project", "solid CuS from our own calculations"]}, "opposite_growth": {"chemical_potentials_from_elements_at_0_K_eV": {"Ag": 0.0, "Cu": -0.17}, "in_equilibrium_with": ["the phases into which the crystal would decompose, in its place", "elemental Ag", "solid Cu₃S₂ (structure by analogy)", "solid CuS from our own calculations"], "adds_to_formation_energy_eV": 0.05}}, "structure": {"cell": {"a": 8.156, "b": 3.98, "c": 6.577}, "sites": [["Ag", "4c", 0.0127, 0.25, 0.1787], ["Cu", "4c", 0.24, 0.25, 0.8015], ["S", "4c", 0.2268, 0.25, 0.4519]], "relaxed_in": "r²SCAN", "starting_structure": "a measured one from the Crystallography Open Database"}, "ground_state": {"method": "r²SCAN", "program": "our DFT code", "energy_above_hull_meV_per_atom": 17, "magnetic_order": "none"}, "notes_on_the_results": {"notes": ["The defect is neutral at every Fermi level, with no level in the gap. No negative state was found to be stable in the gap (though the crossing (0/−2) lies only 0.21 eV inside the conduction band).", "At a charge of 0, it has 3 S at 2.45 to 2.53 Å and 2 Ag at 2.91 Å, where Cu had 3 S at 2.24 to 2.30 Å and 2 Ag at 2.87 Å.", "At a charge of −2 it or the atoms near it can rearrange, but the best such structure that was found misses being stable by 0.42 eV where it comes nearest: it has 3 S at 2.50 to 2.56 Å and 4 Ag at 2.79 to 2.99 Å, where Cu had 3 S at 2.24 to 2.30 Å and 4 Ag at 2.87 to 2.95 Å, and lies 0.3 Å off the site.", "These energies put the crystal 17 meV per atom above its competing phases of other formulas, which is within the functional's error, so it is taken as level with them, which narrows the chemical potentials' range or fixes them.", "The remaining notes are on the crystal's structure and ground state.", "The crystal's relaxation began in space group Pmc2_1 with 12 atoms in the primitive cell, and ended within 0.03 Å of the higher symmetry of space group Pnma."], "on_the_method": {"known_error": "This sort of defect wasn't checked systematically, but donors' levels deeper than 0.1 eV were 0.4 eV from measured ones on average, and anion vacancies' 0.6 eV; formation energies were 0.5 eV off for Schottky and Frenkel pairs, nearly all in halides, and a like calculation of neutral oxygen vacancies was 0.8 eV off."}}, "run_times": {"this_property": ["Our DFT code, r²SCAN single point (12 atoms, 54 k-points): 10 s on 4 vCPUs (AMD EPYC).", "Our DFT code, HSE06 single point with band energies (12 atoms, 72 k-points, bands at 2 k-points): 2.3 min on 16 vCPUs (AMD EPYC).", "Our DFT code, r²SCAN single point with band energies (12 atoms, 108 k-points, bands at 4 k-points): 13 s on 4 vCPUs (AMD EPYC).", "Our DFT code, r²SCAN DFPT Γ-point phonons, permittivity and Born charges with their ground state (12 atoms, 200 k-points, further k-points of its own for the field's response): 2.1 min on 16 vCPUs (AMD EPYC).", "pydefect, finite-size charge corrections, 14 runs: 2 to 4 s each on 4 vCPUs (AMD EPYC), summing to 42 s.", "Its runs, timed or not, include those on the perfect crystal, and any on an element, but not those behind its hull of competing phases."]}}